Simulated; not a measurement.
{"formula": "Ga2AsP", "space_group": "I-42d", "property": "point defect", "of": {"defect": "C on P's site"}, "method": {"name": "r²SCAN supercell at one k-point, searched from several starting structures in PBEsol, corrected for its size, and set against HSE06's band edges", "program": "VASP 6.6.1, with our DFT code for the band edges and the permittivity, and pydefect 0.10.1 for the correction", "known_error": "Twenty-four acceptors' levels were 0.26 eV from measured ones on average, and mostly too deep; formation energies were 0.5 eV off for Schottky and Frenkel pairs, nearly all in halides, and a like calculation of neutral oxygen vacancies was 0.8 eV off."}, "notes": ["Charges from +1 to −1 were calculated, in a supercell of 48 atoms whose images lie 10.4 Å apart. There, at one mean-value k-point, away from Γ, VASP relaxed nine defect structures with PBEsol, and then, with r²SCAN, the best at each charge that the defect held. A relaxation stops, often at its first step in the second functional, once it is predicted to gain under 4 meV more in the first or 8 meV in the second, and that gain is counted. One that runs out of steps may have up to 50 meV left. The size correction (after Kumagai and Oba) uses a static permittivity of 12.3 to 12.4 by axis.", "Only the nearest neighbours are listed, so longer bonds may be left out.", "The remaining notes are on the crystal's structure and ground state.", "The gap in r²SCAN is typically 20 to 30% too narrow, by our tests."], "caution": "Some of these results are doubtful; see the notes after them.", "values": {"host_band_gap_eV": 2.05, "stable_charges": [0, -1], "transition_levels": [{"charges": "0/-1", "above_valence_band_eV": 0.04, "below_conduction_band_eV": 2.02, "kind": "shallow acceptor"}], "formation_energy_with_fermi_level_at_valence_band_top_eV": {"0": 2.15, "-1": 2.18}, "formation_energy_with_fermi_level_in_mid_gap_eV": 1.16, "growth_for_these_energies": {"favours_the_defect": "most", "chemical_potentials_from_elements_at_0_K_eV": {"C": 0.0, "P": -1.05}, "in_equilibrium_with": ["elemental C", "elemental Ga", "solid GaP from the Materials Project"]}}, "structure": {"cell": {"a": 5.558, "c": 11.104}, "sites": [["Ga", "8d", 0.2621, 0.25, 0.125], ["As", "4a", 0, 0, 0], ["P", "4b", 0, 0, 0.5]], "relaxed_in": "r²SCAN", "starting_structure": "a calculated one from the Alexandria database"}, "ground_state": {"method": "r²SCAN", "program": "our DFT code", "energy_above_hull_meV_per_atom": 3, "magnetic_order": "none"}, "notes_on_the_results": {"notes": ["Aligned by the mean electrostatic potential, HSE06's valence-band top lies 0.20 eV below r²SCAN's, and its conduction-band bottom 0.22 eV above r²SCAN's, whose gap is 1.63 eV with the supercell's settings. Unless it is said below, a deep level stays put while those edges move, so its depth changes by that edge's shift.", "The level (0/−1) is shallow: no deeper state of its hole was found by a search that began in PBEsol, and a hydrogen-like model with a calculated band mass of 0.4 free-electron masses binds it by roughly 0.036 eV.", "At a charge of −1, it has 4 Ga at 2.04 Å, where P had 4 Ga at 2.37 Å.", "These energies put the crystal 3 meV per atom above its competing phases of other formulas, which is within the functional's error, so it is taken as level with them, which narrows the chemical potentials' range or fixes them.", "With the Fermi level at the valence-band top, the formation energy is 4.05 eV at a charge of +1. By these runs that charge is never stable, and in a larger cell the defect may not keep it.", "The remaining notes are on the crystal's structure and ground state.", "An estimate puts this formula's other structure higher. It rests on a stored DFT result in our DFT code's r²SCAN+rVV10, shifted by a fit to the scale of our DFT code's r²SCAN. Only the shift depends on a structure that a learned potential relaxed."]}, "run_times": {"this_property": ["Our DFT code, r²SCAN single point (8 atoms, 75 k-points): 8 s on 4 vCPUs (Intel Xeon).", "Our DFT code, HSE06 single point with band energies (8 atoms, 75 k-points, bands at 3 k-points): 26 s on 16 vCPUs (AMD EPYC).", "Our DFT code, r²SCAN single point with band energies (8 atoms, 147 k-points, bands at 4 k-points): 10 s on 4 vCPUs (Intel Xeon).", "Our DFT code, r²SCAN DFPT Γ-point phonons, permittivity and Born charges with their ground state (8 atoms, 5×5×5 k-mesh, 8×8×8 k-mesh for the density and further k-points of its own for the field's response): 42 s on 16 vCPUs (AMD EPYC).", "pydefect, finite-size charge corrections, 8 runs: 2 to 3 s each on 4 vCPUs, summing to 19 s.", "Its runs, timed or not, include those on the perfect crystal, and any on an element, but not those behind its hull of competing phases."]}}